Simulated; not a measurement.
{"series": "Sb_S in monolayer MoS₂", "what_changes": "the biaxial strain", "about": "These values are gathered from the members' own records, and the series may have further members that aren't given here. A pair of members is compared in the methods that have both. The methods disagree on it if two put it in opposite orders, each by more than any stated margin, and it's otherwise too close to tell if one is within that margin. Signs are counted likewise. A percentage is null where the mean size is within the margin. Agreement between methods doesn't show that they're right.", "quantities": [{"quantity": "the neutral defect's formation energy, with every element from its own phase, in eV", "methods_and_checks": ["Plane-wave DFT, of single defects or pairs in free-standing monolayers, in cells of 72 to 252 sites at Γ, with no spin–orbit coupling. Each charge's lowest shape and spin was searched for, and charged cells are corrected to a lone defect. HSE06, r²SCAN+rVV10 and rev-vdW-DF2 are relaxed on their own lattices. The screened hybrid, whose exact exchange follows the sheet's screening, is a single point on HSE06's structure. X_Y is X on a site of Y, v a vacancy, ad an adatom and i an interstitial. The levels missed their lab check, by about 15% of the gap against 12 that were measured on substrates, and ordered those no better than chance. HSE06's type of doping was right in 24 of 26 cases. No formation energy was checked against a measurement."], "members": [{"member": "-2%", "HSE06": 2.55, "r²SCAN+rVV10": 2.59, "rev-vdW-DF2": 2.46}, {"member": "0%", "HSE06": 2.51, "r²SCAN+rVV10": 2.55, "rev-vdW-DF2": 2.43}, {"member": "+2%", "HSE06": 2.45, "r²SCAN+rVV10": 2.48, "rev-vdW-DF2": 2.37}, {"member": "+4%", "note": "In r²SCAN+rVV10 and rev-vdW-DF2 a carrier spreads over the cell, unlike in HSE06.", "HSE06": 2.24, "r²SCAN+rVV10": 2.14, "rev-vdW-DF2": 2.09}], "agreement": {"margin": 0.1, "all methods": {"on_each_member's_sign": {"agree": 4, "disagree": 0}, "on_each_pair's_order": {"agree": 3, "disagree": 0, "too_close_to_tell": 3}}, "r²SCAN+rVV10 against HSE06": {"on_each_member's_sign": {"agree": 4, "disagree": 0}, "on_each_pair's_order": {"agree": 3, "disagree": 0, "too_close_to_tell": 3}, "mean_difference": 0.0025, "mean_absolute_difference_as_percent_of_the_mean_size": 2.2, "mean_absolute_difference_in_changes_between_members_as_percent_of_their_mean_size": 43.4}, "rev-vdW-DF2 against HSE06": {"on_each_member's_sign": {"agree": 4, "disagree": 0}, "on_each_pair's_order": {"agree": 3, "disagree": 0, "too_close_to_tell": 3}, "mean_difference": -0.1, "mean_absolute_difference_as_percent_of_the_mean_size": 4.1, "mean_absolute_difference_in_changes_between_members_as_percent_of_their_mean_size": 22.2}}}, {"quantity": "the (+1/0) level, in eV above the middle of each method's own gap", "methods_and_checks": ["Plane-wave DFT, of single defects or pairs in free-standing monolayers, in cells of 72 to 252 sites at Γ, with no spin–orbit coupling. Each charge's lowest shape and spin was searched for, and charged cells are corrected to a lone defect. HSE06, r²SCAN+rVV10 and rev-vdW-DF2 are relaxed on their own lattices. The screened hybrid, whose exact exchange follows the sheet's screening, is a single point on HSE06's structure. X_Y is X on a site of Y, v a vacancy, ad an adatom and i an interstitial. The levels missed their lab check, by about 15% of the gap against 12 that were measured on substrates, and ordered those no better than chance. HSE06's type of doping was right in 24 of 26 cases. No formation energy was checked against a measurement."], "members": [{"member": "-2%", "note": "HSE06's gap is 2.50 eV.", "HSE06": -1.13, "screened hybrid": -1.08, "r²SCAN+rVV10": -1.08, "rev-vdW-DF2": -1.03}, {"member": "0%", "note": "HSE06's gap is 2.22 eV.", "HSE06": -1.08, "screened hybrid": -1.04, "r²SCAN+rVV10": -1.06, "rev-vdW-DF2": -1.04}, {"member": "+2%", "note": "HSE06's gap is 1.75 eV.", "HSE06": -1.11, "screened hybrid": -1.09}, {"member": "+4%", "note": "No such level was found in or near the gap."}], "agreement": {"margin": 0.1, "all methods": {"on_each_member's_sign": {"agree": 3, "disagree": 0}, "on_each_pair's_order": {"agree": 0, "disagree": 0, "too_close_to_tell": 3}}, "screened hybrid against HSE06": {"on_each_member's_sign": {"agree": 3, "disagree": 0}, "on_each_pair's_order": {"agree": 0, "disagree": 0, "too_close_to_tell": 3}, "mean_difference": 0.0367, "mean_absolute_difference_as_percent_of_the_mean_size": 3.3, "mean_absolute_difference_in_changes_between_members_as_percent_of_their_mean_size": null}, "r²SCAN+rVV10 against HSE06": {"on_each_member's_sign": {"agree": 2, "disagree": 0}, "on_each_pair's_order": {"agree": 0, "disagree": 0, "too_close_to_tell": 1}, "mean_difference": 0.035, "mean_absolute_difference_as_percent_of_the_mean_size": 3.2, "mean_absolute_difference_in_changes_between_members_as_percent_of_their_mean_size": null}, "rev-vdW-DF2 against HSE06": {"on_each_member's_sign": {"agree": 2, "disagree": 0}, "on_each_pair's_order": {"agree": 0, "disagree": 0, "too_close_to_tell": 1}, "mean_difference": 0.07, "mean_absolute_difference_as_percent_of_the_mean_size": 6.3, "mean_absolute_difference_in_changes_between_members_as_percent_of_their_mean_size": null}}}, {"quantity": "the (0/-1) level, in eV above the middle of each method's own gap", "methods_and_checks": ["Plane-wave DFT, of single defects or pairs in free-standing monolayers, in cells of 72 to 252 sites at Γ, with no spin–orbit coupling. Each charge's lowest shape and spin was searched for, and charged cells are corrected to a lone defect. HSE06, r²SCAN+rVV10 and rev-vdW-DF2 are relaxed on their own lattices. The screened hybrid, whose exact exchange follows the sheet's screening, is a single point on HSE06's structure. X_Y is X on a site of Y, v a vacancy, ad an adatom and i an interstitial. The levels missed their lab check, by about 15% of the gap against 12 that were measured on substrates, and ordered those no better than chance. HSE06's type of doping was right in 24 of 26 cases. No formation energy was checked against a measurement."], "members": [{"member": "-2%", "note": "HSE06's gap is 2.50 eV.", "HSE06": -0.19, "screened hybrid": -0.14, "r²SCAN+rVV10": -0.15, "rev-vdW-DF2": -0.1}, {"member": "0%", "note": "HSE06's gap is 2.22 eV.", "HSE06": -0.17, "screened hybrid": -0.12, "r²SCAN+rVV10": -0.15, "rev-vdW-DF2": -0.14}, {"member": "+2%", "note": "HSE06's gap is 1.75 eV.", "HSE06": -0.23, "screened hybrid": -0.2, "r²SCAN+rVV10": -0.23, "rev-vdW-DF2": -0.19}, {"member": "+4%", "note": "HSE06's gap is 1.29 eV. In r²SCAN+rVV10, rev-vdW-DF2 and r²SCAN+rVV10 with spin–orbit coupling a carrier spreads over the cell, unlike in HSE06.", "HSE06": -0.18, "screened hybrid": -0.16, "r²SCAN+rVV10": -0.04, "rev-vdW-DF2": -0.07}], "agreement": {"margin": 0.1, "all methods": {"on_each_member's_sign": {"agree": 2, "disagree": 0, "too_close_to_tell": 2}, "on_each_pair's_order": {"agree": 0, "disagree": 0, "too_close_to_tell": 6}}, "screened hybrid against HSE06": {"on_each_member's_sign": {"agree": 4, "disagree": 0}, "on_each_pair's_order": {"agree": 0, "disagree": 0, "too_close_to_tell": 6}, "mean_difference": 0.0375, "mean_absolute_difference_as_percent_of_the_mean_size": 19.5, "mean_absolute_difference_in_changes_between_members_as_percent_of_their_mean_size": null}, "r²SCAN+rVV10 against HSE06": {"on_each_member's_sign": {"agree": 3, "disagree": 0, "too_close_to_tell": 1}, "on_each_pair's_order": {"agree": 0, "disagree": 0, "too_close_to_tell": 6}, "mean_difference": 0.05, "mean_absolute_difference_as_percent_of_the_mean_size": 26.0, "mean_absolute_difference_in_changes_between_members_as_percent_of_their_mean_size": null}, "rev-vdW-DF2 against HSE06": {"on_each_member's_sign": {"agree": 2, "disagree": 0, "too_close_to_tell": 2}, "on_each_pair's_order": {"agree": 0, "disagree": 0, "too_close_to_tell": 6}, "mean_difference": 0.0675, "mean_absolute_difference_as_percent_of_the_mean_size": 35.1, "mean_absolute_difference_in_changes_between_members_as_percent_of_their_mean_size": null}}}]}